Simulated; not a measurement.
{"material": "amorphous Mg₂Ta₂O₇ on monolayer WS₂", "family": "amorphous insulators on monolayer channels", "design": {"channel": "WS2", "host": "Ta", "guest": "Mg", "share": 0.5, "nitrogen": 0}, "what": "one periodic stack of amorphous Mg₂Ta₂O₇ and monolayer WS₂, with two interfaces", "formula": "Mg22Ta22W12H8O81S24", "method": "A stack is periodic, with one perfect trigonal prismatic sheet of 12 formula units between the two faces of a film of the insulator. The film was melted and quenched alone by the learned potential PET-MAD, with every mass set to 25 u, and four hydrogens on each face, which extra anions balance (two H₂O in an oxide). Restraints kept it within 21 Å, the anions apart, and each hydrogen on an anion near its face. That potential, with D3's dispersion, laid the sheet on the film and set the stack's height. Then r²SCAN+rVV10 relaxed its atoms for up to about eight steps at Γ, and r²SCAN at one other k-point lined up the sheet and the film's middle by the potentials at their atoms. The insulator's edges are medians over 6 cells of the glass alone, which PET-MAD quenched and r²SCAN relaxed. They are from PBE0 with 1/ε∞ of exact exchange, in one snapshot of PET-MAD's zero-point and 300 K vibrations. The sheet is cut from the 2H crystal, as r²SCAN+rVV10 relaxes that. Its edges are the free sheet's in HSE06, each moved as spin–orbit coupling moves r²SCAN's. The code is our DFT code, but for the crystal, the spin–orbit shifts and the glass's ε∞, which are VASP's.", "check_against_measurements": {"summary": "This method failed its check, against 20 barriers for holes by photoemission on MoS₂ and WS₂ of one or more layers. A change of insulator was 1.31 eV off (root mean square), where 0.5 was allowed and predicting no change gives 1.28. The values were 1.0 eV off, and the worst, one each of TiO₂ and ZnO, 2.5 eV. Three changes of channel on silica were 0.95 eV off, against 0.57. Six conduction edges by internal photoemission were from 0.4 eV too low to 1.4 eV too high. These figures are from before hydrogen was tethered to the anions in the melt. The channel's gap, which the barrier for electrons subtracts, is unchecked, as are the density, the permittivity and the bonds.", "properties": {}}, "caveats": ["The barriers rest on the dipoles of the film's faces, which the potential and the assumed amount of hydrogen set, and the standard errors leave that out. The potential feels no long-range field, and nothing keeps a film unpolarised. So a stack's barriers are for the film's middle, between faces whose own can differ by 2 eV. An insulator that is grown on a sheet may meet it quite differently, and its screening of the sheet's gap isn't included.", "A stack has a gap if r²SCAN gives it over 0.3 eV at its one k-point. The others are averaged in, and the mean is unsound if they are the majority.", "By our own rule, a cell is partly crystallised if its cations' strongest Bragg peak is over half a perfect crystal's. Glassy ones have 0.15 to 0.4 of it, and some lie between.", "The hybrid's gaps of these glasses can miss those of real films by about 2 eV either way. Silica's is 9.9 eV against a measured 8.9 (Afanas'ev and Stesmans, 2000).", "The quick quench leaves defects in some films, such as molecules of water, or silicon with under four anions."], "this_stack": {"electron_barrier_ev": 1.727, "hole_barrier_ev": 2.476, "r2scan_gap_at_one_k_point_ev": 2.489}, "mean_of_all_stacks": {"electron_barrier_ev": 1.782, "hole_barrier_ev": 2.42, "percent_with_a_gap": 100.0}, "partly_crystallised": false, "strongest_bragg_peak_of_the_cations": 0.376, "closest_pair_across_without_hydrogen": {"atoms": "S–O", "angstrom": 2.99}, "hydrogens_on_no_anion": 0, "oxygens_with_two_or_more_hydrogens": 3, "quench_ps": 15.0, "structure_from_learned_potential": {"lattice_angstrom": [[10.97, 0.0, 0.0], [-5.485, 9.5, 0.0], [0.0, 0.0, 25.346]], "sites_fractional": [["W", 0.1762, 0.6688, 0.0526], ["S", 0.844, 0.337, 0.9902], ["S", 0.8434, 0.3362, 0.1136], ["W", 0.3436, 0.0027, 0.0527], ["S", 0.0108, 0.6696, 0.9906], ["S", 0.0098, 0.6695, 0.1142], ["W", 0.1764, 0.1697, 0.0526], ["S", 0.8436, 0.8354, 0.9897], ["S", 0.8424, 0.8363, 0.1129], ["W", 0.3435, 0.5025, 0.0524], ["S", 0.0113, 0.1701, 0.99], ["S", 0.0085, 0.1683, 0.1136], ["W", 0.5095, 0.8349, 0.0517], ["S", 0.1773, 0.5031, 0.9908], ["S", 0.1765, 0.5022, 0.114], ["W", 0.5102, 0.336, 0.0528], ["S", 0.1763, 0.0026, 0.9916], ["S", 0.1762, 0.0024, 0.1141], ["W", 0.6766, 0.6692, 0.0516], ["S", 0.3439, 0.3358, 0.9911], ["S", 0.3434, 0.336, 0.1143], ["W", 0.8447, 0.0026, 0.051], ["S", 0.5093, 0.6687, 0.9903], ["S", 0.5109, 0.6704, 0.1137], ["W", 0.6769, 0.1712, 0.0516], ["S", 0.3428, 0.8351, 0.9912], ["S", 0.3444, 0.8364, 0.114], ["W", 0.8439, 0.5031, 0.0522], ["S", 0.5091, 0.1699, 0.9911], ["S", 0.5106, 0.1694, 0.1141], ["W", 0.0092, 0.8351, 0.0523], ["S", 0.6762, 0.5015, 0.9906], ["S", 0.6772, 0.5038, 0.1139], ["W", 0.01, 0.3359, 0.052], ["S", 0.6759, 0.0026, 0.99], ["S", 0.6785, 0.0043, 0.1112], ["Mg", 0.4021, 0.0488, 0.2976], ["O", 0.17, 0.7999, 0.532], ["O", 0.6806, 0.2333, 0.3873], ["Ta", 0.5477, 0.0383, 0.6201], ["O", 0.1877, 0.6686, 0.3868], ["O", 0.5966, 0.9115, 0.2227], ["O", 0.7354, 0.2553, 0.7672], ["O", 0.5003, 0.3693, 0.5386], ["Ta", 0.1546, 0.7358, 0.4589], ["Mg", 0.328, 0.7866, 0.563], ["O", 0.2516, 0.1448, 0.5322], ["Mg", 0.75, 0.9346, 0.6085], ["O", 0.673, 0.4117, 0.4563], ["O", 0.8147, 0.0459, 0.8456], ["O", 0.0235, 0.6482, 0.2866], ["Mg", 0.1525, 0.0341, 0.3903], ["O", 0.4445, 0.007, 0.7899], ["Ta", 0.6659, 0.8481, 0.8094], ["O", 0.2677, 0.1358, 0.7382], ["O", 0.1785, 0.7337, 0.8367], ["O", 0.757, 0.119, 0.6237], ["Mg", 0.3897, 0.2204, 0.6722], ["Ta", 0.5781, 0.0714, 0.7408], ["Ta", 0.8704, 0.9133, 0.4929], ["O", 0.074, 0.6838, 0.7252], ["O", 0.5369, 0.1597, 0.6812], ["O", 0.3797, 0.0022, 0.5846], ["Ta", 0.1002, 0.08, 0.7003], ["O", 0.14, 0.8771, 0.4298], ["Ta", 0.3091, 0.3236, 0.5106], ["Mg", 0.8799, 0.1899, 0.7904], ["Ta", 0.8588, 0.7752, 0.6702], ["Mg", 0.681, 0.8159, 0.2641], ["O", 0.3518, 0.0025, 0.8945], ["Ta", 0.7514, 0.4355, 0.749], ["O", 0.4973, 0.704, 0.2981], ["O", 0.5735, 0.4104, 0.3625], ["O", 0.0358, 0.3965, 0.7923], ["Ta", 0.6456, 0.5357, 0.4969], ["O", 0.0254, 0.9268, 0.3301], ["O", 0.8199, 0.1102, 0.3992], ["Mg", 0.9564, 0.6633, 0.5517], ["O", 0.0372, 0.1833, 0.7524], ["Ta", 0.5364, 0.5447, 0.3328], ["O", 0.0776, 0.4403, 0.6838], ["O", 0.3354, 0.8503, 0.2942], ["O", 0.5189, 0.8167, 0.8521], ["O", 0.7656, 0.6337, 0.7261], ["O", 0.3834, 0.2962, 0.4439], ["O", 0.634, 0.2198, 0.5767], ["O", 0.4705, 0.8348, 0.3911], ["Mg", 0.4617, 0.1682, 0.5332], ["Ta", 0.7599, 0.171, 0.332], ["Mg", 0.3755, 0.2645, 0.7953], ["Mg", 0.6882, 0.4078, 0.6151], ["O", 0.7177, 0.6761, 0.3077], ["Ta", 0.9728, 0.0233, 0.2816], ["O", 0.5721, 0.7205, 0.7525], ["O", 0.6914, 0.7327, 0.633], ["O", 0.3612, 0.113, 0.3647], ["O", 0.6517, 0.887, 0.4693], ["Mg", 0.6702, 0.0863, 0.4532], ["O", 0.5352, 0.8787, 0.5863], ["O", 0.3353, 0.7275, 0.485], ["O", 0.3786, 0.5628, 0.6644], ["O", 0.3219, 0.4393, 0.5714], ["O", 0.3581, 0.2167, 0.8674], ["Ta", 0.4875, 0.7279, 0.4494], ["Mg", 0.8516, 0.4201, 0.4378], ["Ta", 0.0992, 0.6041, 0.7845], ["O", 0.5667, 0.3809, 0.765], ["O", 0.1164, 0.2221, 0.3613], ["O", 0.7582, 0.7195, 0.4654], ["Mg", 0.5298, 0.5265, 0.7254], ["Mg", 0.2058, 0.3521, 0.2967], ["Ta", 0.1702, 0.3858, 0.7403], ["O", 0.9861, 0.8911, 0.7327], ["O", 0.4045, 0.4209, 0.286], ["O", 0.8083, 0.4399, 0.6804], ["O", 0.8884, 0.5504, 0.8002], ["O", 0.1991, 0.065, 0.6417], ["Mg", 0.9079, 0.7111, 0.3259], ["O", 0.9707, 0.8651, 0.5373], ["O", 0.602, 0.1047, 0.291], ["Ta", 0.0249, 0.5299, 0.3354], ["O", 0.4853, 0.572, 0.4925], ["O", 0.8748, 0.8916, 0.2326], ["O", 0.5324, 0.4155, 0.6551], ["O", 0.8281, 0.2524, 0.4931], ["O", 0.1962, 0.6186, 0.606], ["O", 0.8377, 0.0206, 0.5404], ["O", 0.1507, 0.3178, 0.4757], ["Mg", 0.4227, 0.7215, 0.7108], ["O", 0.9013, 0.3379, 0.3034], ["O", 0.1878, 0.2898, 0.6734], ["O", 0.7788, 0.7782, 0.8315], ["O", 0.9657, 0.7228, 0.6295], ["O", 0.8925, 0.4485, 0.5839], ["O", 0.499, 0.9185, 0.6869], ["Ta", 0.1979, 0.453, 0.6239], ["Mg", 0.8991, 0.7422, 0.7874], ["O", 0.8955, 0.5565, 0.3752], ["O", 0.1172, 0.1838, 0.2519], ["Ta", 0.5048, 0.2429, 0.4091], ["O", 0.0379, 0.3109, 0.5822], ["O", 0.3651, 0.1715, 0.2486], ["Mg", 0.0131, 0.5741, 0.657], ["O", 0.4567, 0.5928, 0.3915], ["O", 0.8099, 0.0322, 0.3029], ["Mg", 0.5109, 0.5487, 0.6125], ["O", 0.3391, 0.4099, 0.7664], ["O", 0.7069, 0.0078, 0.7584], ["O", 0.0011, 0.3885, 0.4022], ["O", 0.7444, 0.5731, 0.5589], ["O", 0.9788, 0.592, 0.4787], ["O", 0.9184, 0.9704, 0.6532], ["O", 0.5052, 0.1198, 0.4643], ["O", 0.2048, 0.5293, 0.3105], ["Ta", 0.0181, 0.2321, 0.4189], ["Ta", 0.8524, 0.2673, 0.5671], ["Ta", 0.3534, 0.7229, 0.3323], ["O", 0.2614, 0.6019, 0.7571], ["Mg", 0.1671, 0.9644, 0.5729], ["O", 0.0006, 0.0402, 0.4432], ["Mg", 0.3747, 0.8722, 0.8497], ["H", 0.4028, 0.2687, 0.2621], ["H", 0.587, 0.9798, 0.245], ["H", 0.6353, 0.9584, 0.1892], ["H", 0.2708, 0.1506, 0.2382], ["H", 0.3653, 0.2739, 0.8972], ["H", 0.2708, 0.9597, 0.9173], ["H", 0.8595, 0.0388, 0.877], ["H", 0.3582, 0.1032, 0.8825]]}, "structure_after_r2scan": {"lattice_angstrom": [[10.97, 0.0, 0.0], [-5.485, 9.5, 0.0], [0.0, 0.0, 25.346]], "sites_fractional": [["W", 0.195, 0.6828, 0.0529], ["S", 0.8625, 0.3507, 0.9899], ["S", 0.8616, 0.3498, 0.1139], ["W", 0.3621, 0.0163, 0.0526], ["S", 0.0293, 0.6834, 0.9905], ["S", 0.0279, 0.6828, 0.1146], ["W", 0.1948, 0.1835, 0.0529], ["S", 0.8623, 0.849, 0.9896], ["S", 0.8612, 0.8497, 0.1134], ["W", 0.3621, 0.5169, 0.0527], ["S", 0.03, 0.184, 0.9899], ["S", 0.0273, 0.1824, 0.1142], ["W", 0.5283, 0.849, 0.0521], ["S", 0.1956, 0.517, 0.9906], ["S", 0.1946, 0.5156, 0.1146], ["W", 0.5286, 0.3495, 0.0526], ["S", 0.1946, 0.017, 0.9916], ["S", 0.1948, 0.0161, 0.1147], ["W", 0.6951, 0.6831, 0.0518], ["S", 0.3618, 0.3501, 0.991], ["S", 0.3621, 0.35, 0.1147], ["W", 0.8632, 0.0165, 0.0513], ["S", 0.5278, 0.6825, 0.9901], ["S", 0.5296, 0.6837, 0.1144], ["W", 0.6952, 0.1845, 0.0515], ["S", 0.3614, 0.8486, 0.991], ["S", 0.3625, 0.8497, 0.1146], ["W", 0.8621, 0.5167, 0.0522], ["S", 0.5273, 0.1829, 0.9902], ["S", 0.5293, 0.1831, 0.1144], ["W", 0.0279, 0.8492, 0.0525], ["S", 0.6948, 0.5157, 0.9902], ["S", 0.6956, 0.5171, 0.1141], ["W", 0.0284, 0.3496, 0.0522], ["S", 0.6948, 0.0162, 0.9897], ["S", 0.6974, 0.0183, 0.112], ["Mg", 0.3962, 0.0451, 0.2985], ["O", 0.1661, 0.7984, 0.5313], ["O", 0.678, 0.2327, 0.3888], ["Ta", 0.5423, 0.0359, 0.6205], ["O", 0.1822, 0.661, 0.3866], ["O", 0.5965, 0.9133, 0.2233], ["O", 0.7329, 0.2493, 0.7673], ["O", 0.4933, 0.3681, 0.5396], ["Ta", 0.1489, 0.7301, 0.4587], ["Mg", 0.3229, 0.7841, 0.5626], ["O", 0.2453, 0.1432, 0.5309], ["Mg", 0.7428, 0.9302, 0.6079], ["O", 0.6686, 0.4098, 0.4565], ["O", 0.8163, 0.0413, 0.8455], ["O", 0.0187, 0.6458, 0.2856], ["Mg", 0.1466, 0.0267, 0.3899], ["O", 0.4416, 0.9979, 0.7902], ["Ta", 0.6663, 0.8437, 0.8104], ["O", 0.261, 0.1312, 0.7375], ["O", 0.1756, 0.7254, 0.8398], ["O", 0.751, 0.116, 0.6227], ["Mg", 0.386, 0.2138, 0.6726], ["Ta", 0.5757, 0.0651, 0.7415], ["Ta", 0.8649, 0.9085, 0.4919], ["O", 0.0674, 0.6835, 0.7287], ["O", 0.5321, 0.1543, 0.6823], ["O", 0.3751, 0.0024, 0.5851], ["Ta", 0.0936, 0.0782, 0.6993], ["O", 0.13, 0.868, 0.4287], ["Ta", 0.3021, 0.323, 0.5105], ["Mg", 0.8782, 0.1865, 0.7907], ["Ta", 0.8501, 0.7716, 0.6707], ["Mg", 0.6771, 0.8134, 0.2645], ["O", 0.3339, 0.9878, 0.8938], ["Ta", 0.7464, 0.4288, 0.7497], ["O", 0.492, 0.6997, 0.2982], ["O", 0.5711, 0.4058, 0.3611], ["O", 0.0341, 0.3933, 0.7931], ["Ta", 0.6372, 0.5309, 0.4972], ["O", 0.0225, 0.924, 0.3291], ["O", 0.8125, 0.104, 0.4001], ["Mg", 0.9515, 0.658, 0.5517], ["O", 0.0356, 0.1826, 0.7526], ["Ta", 0.5338, 0.5414, 0.3323], ["O", 0.0728, 0.4412, 0.6847], ["O", 0.3293, 0.8459, 0.2943], ["O", 0.52, 0.8115, 0.8535], ["O", 0.7618, 0.6276, 0.7264], ["O", 0.3843, 0.3008, 0.4445], ["O", 0.6285, 0.2202, 0.5776], ["O", 0.4633, 0.827, 0.3908], ["Mg", 0.4562, 0.1682, 0.5339], ["Ta", 0.7561, 0.1703, 0.3329], ["Mg", 0.3683, 0.2584, 0.7948], ["Mg", 0.6858, 0.4095, 0.616], ["O", 0.7148, 0.6738, 0.3071], ["Ta", 0.9705, 0.0239, 0.2818], ["O", 0.5707, 0.717, 0.7529], ["O", 0.6816, 0.7277, 0.6338], ["O", 0.3556, 0.1101, 0.3657], ["O", 0.6452, 0.8862, 0.4694], ["Mg", 0.6646, 0.0847, 0.454], ["O", 0.5292, 0.8765, 0.5857], ["O", 0.3297, 0.7234, 0.4843], ["O", 0.3678, 0.5572, 0.6652], ["O", 0.3122, 0.434, 0.5723], ["O", 0.3487, 0.207, 0.8668], ["Ta", 0.4841, 0.7244, 0.4497], ["Mg", 0.8458, 0.4165, 0.437], ["Ta", 0.095, 0.5995, 0.7865], ["O", 0.5618, 0.3738, 0.7662], ["O", 0.106, 0.2144, 0.3584], ["O", 0.7466, 0.7152, 0.4648], ["Mg", 0.5295, 0.5225, 0.7272], ["Mg", 0.2023, 0.3495, 0.2947], ["Ta", 0.1686, 0.3856, 0.7399], ["O", 0.9767, 0.8888, 0.7322], ["O", 0.401, 0.4176, 0.2857], ["O", 0.8039, 0.4345, 0.6811], ["O", 0.8827, 0.5417, 0.8015], ["O", 0.1939, 0.0644, 0.6408], ["Mg", 0.9052, 0.7099, 0.3255], ["O", 0.965, 0.8592, 0.5358], ["O", 0.5955, 0.0987, 0.2936], ["Ta", 0.018, 0.5251, 0.3339], ["O", 0.4762, 0.5686, 0.4944], ["O", 0.8701, 0.8926, 0.2329], ["O", 0.5271, 0.4113, 0.6562], ["O", 0.821, 0.2508, 0.4935], ["O", 0.1882, 0.6173, 0.606], ["O", 0.8329, 0.014, 0.5399], ["O", 0.1457, 0.3161, 0.4736], ["Mg", 0.421, 0.7177, 0.7113], ["O", 0.8905, 0.3365, 0.301], ["O", 0.1778, 0.2867, 0.6728], ["O", 0.7782, 0.7723, 0.8316], ["O", 0.9564, 0.7181, 0.6302], ["O", 0.8873, 0.4494, 0.584], ["O", 0.4983, 0.914, 0.6867], ["Ta", 0.1879, 0.4507, 0.6236], ["Mg", 0.8989, 0.7372, 0.7865], ["O", 0.8927, 0.5551, 0.3749], ["O", 0.1139, 0.1812, 0.25], ["Ta", 0.501, 0.2419, 0.4095], ["O", 0.0293, 0.3085, 0.582], ["O", 0.3626, 0.1692, 0.2492], ["Mg", 0.0086, 0.5754, 0.6594], ["O", 0.4591, 0.5886, 0.3925], ["O", 0.8087, 0.0342, 0.3036], ["Mg", 0.5003, 0.542, 0.6139], ["O", 0.3369, 0.4072, 0.7654], ["O", 0.7047, 0.0016, 0.7588], ["O", 0.9902, 0.379, 0.3996], ["O", 0.7394, 0.5712, 0.5582], ["O", 0.9748, 0.5852, 0.4789], ["O", 0.9122, 0.9671, 0.6522], ["O", 0.4987, 0.1183, 0.465], ["O", 0.1983, 0.524, 0.31], ["Ta", 0.0121, 0.226, 0.4174], ["Ta", 0.8443, 0.2676, 0.5672], ["Ta", 0.3468, 0.7178, 0.332], ["O", 0.2576, 0.6004, 0.7576], ["Mg", 0.1614, 0.9633, 0.572], ["O", 0.9965, 0.0367, 0.4425], ["Mg", 0.3747, 0.8649, 0.8501], ["H", 0.3984, 0.2664, 0.2628], ["H", 0.5852, 0.9789, 0.2468], ["H", 0.6455, 0.9677, 0.1923], ["H", 0.2699, 0.1482, 0.2366], ["H", 0.3721, 0.2715, 0.8956], ["H", 0.2359, 0.9322, 0.9032], ["H", 0.8667, 0.0336, 0.8751], ["H", 0.3456, 0.0893, 0.8823]]}, "definitions": "The barrier for holes is the channel's valence edge less the insulator's, and that for electrons is the insulator's conduction edge less the channel's. By our own rule, the glass's valence edge passes over one filled level for every 20 anions, which in oxides usually puts it 0.2 to 0.7 eV under the highest, and with nitrogen can put it further. Its conduction edge passes over up to as many empty levels that are spread over fewer than ten atoms.", "run_times": ["r²SCAN and HSE06 on the channel in our DFT code, 2 runs (3 to 12 atoms): 22 to 28 s each on 16 vCPUs (AMD EPYC, Intel Xeon).", "melt, quench and vibrations of the glass with PET-MAD, 6 runs (110 atoms): 1,496 to 3,610 s each on 4 vCPUs (AMD EPYC).", "r²SCAN relaxation of the glass in our DFT code, 6 runs (110 atoms): 138 to 618 s each on 16 vCPUs (AMD EPYC, Intel Xeon).", "levels of the glass in our DFT code, once with HSE06 and twice with dielectric-dependent PBE0, 6 runs (110 atoms): 251 to 332 s each on 16 vCPUs (AMD EPYC).", "melt and quench of the film with PET-MAD, 16 runs (133 atoms): 2,240 to 2,686 s each on 4 vCPUs (AMD EPYC).", "relaxation of the sheet on the film with PET-MAD and D3, 16 runs (169 atoms): 433 to 660 s each on 4 vCPUs (AMD EPYC).", "r²SCAN+rVV10 relaxation of the stack in our DFT code, 16 runs (169 atoms): 65 to 116 s each on 16 vCPUs (AMD EPYC, Intel Xeon)."]}